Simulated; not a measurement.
{"formula": "Rb3CeSc2Se6", "space_group": "C2/m", "property": "band gap", "method": {"name": "HSE06, without phonons or spin–orbit coupling", "program": "dft", "known_error": "We have no test on such magnets, and in our tests on 44 magnetic insulators of 3d metals HSE06 missed the measured gap by 0.7 eV on average."}, "notes": ["The least direct gap is taken within one spin.", "Coordinates of k are in the reciprocal axes of the conventional cell.", "The remaining notes are on the crystal's structure and ground state.", "r²SCAN leaves the 4f electron of trivalent Ce at the Fermi level, which can make an insulator a metal. A partly filled 4f shell has several states in r²SCAN, and a calculation can end in one that is up to 0.1 eV per atom above the lowest.", "r²SCAN+rVV10 can choose the wrong magnetic order, or give one to a crystal that really has none."], "caution": "The crystal's structure or ground state is in some doubt; see the notes after the results.", "values": {"band_gap_eV": 2.53, "gap_type": "between opposite spins", "valence_top_at": "Γ", "conduction_bottom_at": "zone-boundary point k = (0, 1, 0)", "least_direct_gap_eV": 2.88, "least_direct_gap_at": "zone-boundary point k = (0, 1, 0)"}, "structure": {"cell": {"a": 7.158, "b": 12.396, "c": 8.219, "beta": 106.94}, "sites": [["Rb", "2a", 0, 0, 0], ["Rb", "4g", 0, 0.3387, 0], ["Ce", "2d", 0, 0.5, 0.5], ["Sc", "4h", 0, 0.1672, 0.5], ["Se", "4i", 0.209, 0, 0.6908], ["Se", "8j", 0.2419, 0.3226, 0.693]], "relaxed_in": "r²SCAN+rVV10", "starting_structure": "a calculated one from the Alexandria database"}, "ground_state": {"method": "r²SCAN+rVV10", "program": "dft", "energy_above_hull_meV_per_atom": 18, "band_gap_eV": 0.6, "magnetic_order": "ferromagnetic", "kind_of_order_is_decided_in_this_method": false}, "notes_on_the_results": {"notes": ["The valence top is in the minority spin, and the conduction bottom in the other.", "The remaining notes are on the crystal's structure and ground state.", "The magnetic order is undecided, since the lowest states are too close to rank with confidence. The spins lie 7.2 Å or more apart and hardly couple, so they would be paramagnetic at all but the lowest temperatures."]}, "run_times": {"this_property": ["HSE06 single point with band energies (12 atoms, 3×3×3 k-mesh, bands at 5 k-points, spin-polarised): 4.8 min on 16 vCPUs (Intel Xeon)."]}}